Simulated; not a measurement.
{"formula": "KBePuSe3", "space_group": "P2_1/m", "property": "electric field gradients and quadrupole couplings", "method": {"name": "r²SCAN+rVV10", "program": "dft", "known_error": "In our tests on 74 crystals, none a known magnet or with a U, 83 quadrupole couplings lay typically 10% from the measured ones, but small ones can be far off, and in four salts with nearly degenerate d orbitals Fe's Mössbauer splittings were mostly 1.6 to 3 times too large."}, "notes": ["The gradients are for atoms at rest. Vzz is the tensor's principal value of largest size. A coupling is the size of eQVzz/h, for the isotope's tabulated quadrupole moment Q (Stone, IAEA, INDC(NDS)-0833, 2021). A site's number counts its element's sites in the structure's order.", "Spin–orbit coupling is left out, which can move the gradients at and beside Pu. In our tests it moved some heavy elements' by next to nothing, and Bi's in Bi₂Se₃ by over half.", "The gradients are those of the magnetic state, whose order, uneven filling of the orbitals or slight distortion can give a site a gradient or an asymmetry that the structure's symmetry forbids. Where it makes a site's atoms differ, the largest is given. An NQR line leaves out the hyperfine field of that order, which would split it.", "The remaining notes are on the crystal's structure and ground state.", "A partly filled 5f shell has several states in r²SCAN, and a calculation can end in one that is up to 0.1 eV per atom above the lowest, with another gap and another ranking of the magnetic orders.", "r²SCAN puts the filled 5f levels of plutonium too high and the empty ones too low, so the real gap may be much wider than r²SCAN's.", "r²SCAN+rVV10 can choose the wrong magnetic order, or give one to a crystal that really has none."], "caution": "Some of these results are doubtful; see the notes after them.", "structure": {"cell": {"a": 9.231, "b": 4.04, "c": 9.243, "beta": 104.86}, "sites": [["K", "2e", 0.1919, 0.25, 0.2294], ["Be", "2e", 0.0736, 0.25, 0.6046], ["Pu", "2e", 0.6675, 0.25, 0.1536], ["Se", "2e", 0.1063, 0.25, 0.8471], ["Se", "2e", 0.5504, 0.25, 0.8312], ["Se", "2e", 0.8309, 0.25, 0.4779]], "relaxed_in": "r²SCAN+rVV10", "starting_structure": "a calculated one from the Alexandria database"}, "values": {"sites": {"K": {"Vzz_1e21_V_per_m2": -0.96, "asymmetry": 0.78, "Vzz_axis": "along a", "isotope": "39K", "quadrupole_coupling_size_MHz": 1.41, "highest_NQR_line_MHz": 0.772}, "Be": {"Vzz_1e21_V_per_m2": -0.29, "asymmetry": 0.28, "isotope": "9Be", "quadrupole_coupling_size_MHz": 0.375, "highest_NQR_line_MHz": 0.19}, "Pu": {"Vzz_1e21_V_per_m2": null}, "Se1": {"Vzz_1e21_V_per_m2": 8.92, "asymmetry": 0.18}, "Se2": {"Vzz_1e21_V_per_m2": 1.65, "asymmetry": 0.28}, "Se3": {"Vzz_1e21_V_per_m2": 10.3, "asymmetry": 0.86}}}, "ground_state": {"method": "r²SCAN+rVV10", "program": "dft", "energy_above_hull_meV_per_atom": 79, "magnetic_order": "ferromagnetic", "kind_of_order_is_decided_in_this_method": false}, "notes_on_the_results": {"notes": ["In 10²¹ V/m², Vzz comes out as +21.3 (asymmetry 0.21) at Pu. That isn't given as a value, since the f shell may be partly filled, and this calculation can't be relied on for which of its orbitals are filled.", "Where the asymmetry is near 1, Vzz's sign and axis say little.", "The remaining notes are on the crystal's structure and ground state.", "The ground state's moments on plutonium are the spins alone, without the orbital moments that spin–orbit coupling brings. The real moments on plutonium, and their order, may be quite different, or they may vanish.", "The magnetic order is undecided, since the lowest states are too close to rank with confidence."]}, "run_times": {"this_property": ["r²SCAN+rVV10 single point with electric field gradients (12 atoms, 112 k-points, spin-polarised): 1.7 min on 16 vCPUs (Intel Xeon)."]}}